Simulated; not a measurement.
{"formula": "Gd2Zr2O7", "space_group": "Fd-3m", "property": "band gap and magnetic moments under pressure", "method": {"name": "r²SCAN, from cells of slightly less and more volume with the shape and atoms relaxed, at 0 K", "program": "dft", "known_error": "In our tests of r²SCAN on nine mostly stiff crystals without moments, the gap's dE/d ln V was on average 1.0 eV from the measured one and its dE/dP 7 meV per GPa, though a soft crystal's error per GPa can be many times that, and those tests say nothing of a magnet's slopes."}, "notes": ["The remaining notes are on the crystal's structure and ground state.", "The gap in r²SCAN is typically 20 to 30% too narrow, by our tests.", "r²SCAN can choose the wrong magnetic order, or give one to a crystal that really has none."], "caution": "The crystal's structure or ground state is in some doubt; see the notes after the results.", "structure": {"origin_choice": 2, "cell": {"a": 10.572}, "sites": [["Gd", "16c", 0, 0, 0], ["Zr", "16d", 0.5, 0.5, 0.5], ["O", "8a", 0.125, 0.125, 0.125], ["O", "48f", 0.4122, 0.125, 0.125]], "relaxed_in": "r²SCAN", "starting_structure": "a calculated one from the Materials Project"}, "values": {"gap_slope_with_pressure_meV_per_GPa": -12.7, "gap_slope_with_log_volume_eV": 2.25, "least_direct_gap_slope_with_log_volume_eV": 2.12, "log_moment_slope_with_log_volume": 0.03, "hydrostatic_bulk_modulus_GPa": 177}, "measured": ["The measured bulk modulus is 174 GPa (quoted by Zhang et al., Scientific Reports, 2017).", "Crystals usually soften as they warm, so a modulus that is measured at room temperature tends to lie below the true one at 0 K.", "Measured: bulk modulus 174 GPa (ultrasonic pulse-echo).", "Measured: bulk modulus 178 GPa (pyrochlore)."], "ground_state": {"method": "r²SCAN", "program": "dft", "energy_above_hull_meV_per_atom": 19, "band_gap_eV": 3.55, "magnetic_order": "antiferromagnetic"}, "notes_on_the_results": {"notes": ["With 2% less and more volume (steps of 0.02 in ln V), and the shape and atoms relaxed, in the same magnetic order, the pressure changes by +3.68 and −3.39 GPa, which is a bulk modulus of 177 GPa.", "The r²SCAN gap changes by −49 meV when squeezed and by +41 meV when stretched, so dE/d ln V is 2.25 eV and dE/dP is −12.7 meV per GPa.", "The least direct gap changes by −45 meV when squeezed and by +40 meV when stretched, so its dE/d ln V is 2.12 eV and its dE/dP is −12.0 meV per GPa.", "The integral of the spin density's size, which is 1.28 μB per atom, changes by −0.05% when squeezed and by +0.05% when stretched, so d ln m/d ln V is 0.03.", "The remaining notes are on the crystal's structure and ground state.", "Learned potentials relaxed some other structures of this formula and put them higher, and DFT didn't calculate them, so one may still be lower."]}, "run_times": {"this_property": ["r²SCAN relaxation in a fixed cell, 5 runs (22 atoms, 5×5×5 k-mesh, spin-polarised): from 16 s (1 step) to 39 s (3 steps) on 16 vCPUs (AMD EPYC), summing to 2.1 min.", "r²SCAN single point with band energies, 3 runs (22 atoms, 5×5×5 k-mesh, bands at 52 k-points, spin-polarised): 19 to 25 s each on 16 vCPUs (AMD EPYC), summing to 68 s.", "Together these used 52 vCPU-minutes."]}}